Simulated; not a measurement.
{"material": "amorphous Ta₅₆Ti₃₇Nb₇ oxide", "nominal_atomic_percent": {"Nb": 2.11, "O": 69.83, "Ta": 16.89, "Ti": 11.16}, "how_its_cells_were_made": "The learned potential PET-MAD-S 1.6 cooled 6 melts of about 98 atoms (starting temperature 3600 to 4500 K) at 79 to 99 K/ps, with its pressure corrected to DFT's, to 45% of their starting temperature, and then to 300 K in a few ps. VASP, in r²SCAN+rVV10 without spin, then relaxed each glass's atoms and volume at 0 K. Springs kept the hot anions from pairing. So fast a quench leaves more disorder than a real glass has, and the composition may really crystallise or unmix.", "cell": "Number 1 of 6. One cell's values scatter about the glass's.", "atoms_in_the_cell": {"Nb": 2, "O": 67, "Ta": 16, "Ti": 11}, "structure": {"method": "A learned potential's quench, last relaxed in r²SCAN+rVV10 by our DFT code.", "cubic_cell_side_angstrom": 10.738, "positions_angstrom": {"Nb": [[7.81, 9.36, 8.88], [0.83, 8.39, 2.25]], "O": [[9.72, 3.15, 5.43], [1.01, 10.31, 7.04], [3.94, 4.81, 9.99], [1.36, 6.81, 1.25], [8.7, 10.39, 1.15], [7.12, 5.61, 6.82], [9.13, 2.04, 10.53], [9.7, 3.94, 8.13], [7.64, 8.4, 10.5], [0.54, 10.15, 1.6], [10.27, 6.61, 8.78], [9.48, 10.08, 8.81], [8.82, 4.34, 3.14], [2.59, 0.23, 9.08], [2.17, 5.52, 7.41], [4.79, 9.61, 3.91], [3.85, 6.96, 3.6], [7.72, 9.43, 3.51], [6.43, 5.95, 4.12], [3.47, 2.9, 6.82], [1.74, 6.16, 9.83], [5.57, 7.78, 6.01], [5.09, 0.69, 8.15], [1.73, 3.44, 9.15], [4.17, 7.21, 0.84], [5.86, 8.86, 8.49], [1.58, 4.01, 4.33], [5.38, 0.97, 5.49], [10.01, 7.99, 0.78], [0.94, 8.8, 9.3], [2.68, 8.89, 2.17], [3.86, 4.7, 4.8], [7.07, 0.16, 9.85], [5.93, 3.4, 5.58], [7.53, 2.08, 7.44], [6.19, 8.45, 1.69], [7.7, 1.54, 4.41], [0.16, 2.38, 2.43], [4.53, 9.58, 10.46], [9.64, 9.11, 5.54], [10.39, 4.64, 0.04], [6.04, 0.89, 2.03], [1.11, 9.23, 4.21], [9.8, 8.06, 3.2], [8.49, 1.89, 2.06], [10.66, 1.7, 8.17], [5.7, 6.58, 9.5], [9.97, 0.51, 3.81], [9.59, 6.2, 6.01], [3.72, 9.81, 6.7], [1.07, 7.72, 6.46], [2.92, 4.85, 2.0], [6.09, 5.2, 1.04], [3.92, 2.23, 3.65], [7.74, 5.04, 9.31], [0.63, 1.27, 10.5], [1.73, 1.36, 5.04], [6.31, 3.44, 2.93], [7.95, 7.58, 7.97], [7.11, 10.0, 6.35], [3.31, 8.06, 8.44], [1.1, 6.68, 3.84], [9.59, 0.69, 6.19], [8.11, 6.62, 1.86], [6.46, 2.83, 10.71], [5.27, 3.5, 8.46], [4.68, 5.63, 7.22]], "Ta": [[5.2, 9.63, 5.71], [7.17, 5.18, 2.64], [1.66, 7.31, 8.21], [10.55, 7.47, 5.07], [10.62, 3.1, 9.63], [9.41, 2.63, 3.63], [8.26, 8.52, 1.81], [5.75, 1.85, 3.65], [6.09, 4.62, 9.98], [7.3, 1.31, 0.58], [3.21, 4.24, 8.22], [8.32, 10.45, 4.95], [0.57, 10.69, 5.24], [5.68, 2.12, 7.15], [10.23, 0.96, 1.31], [0.75, 10.64, 8.86]], "Ti": [[4.02, 9.93, 8.68], [9.31, 2.34, 7.0], [10.71, 6.45, 10.59], [2.81, 2.91, 4.96], [2.58, 5.49, 3.67], [5.58, 8.15, 10.61], [6.0, 7.02, 7.65], [4.31, 8.31, 2.61], [5.5, 5.15, 5.58], [3.0, 5.89, 0.54], [8.75, 5.84, 7.74]]}}, "density": {"method": "The volume that VASP's r²SCAN+rVV10 gave after the learned potential's quench.", "known_error": "It was 4% from the measured density (root mean square) in 45 oxide glasses and dense films.", "g_per_cm3": 6.28}, "thermal_conductivity": {"method": "Calculated by the harmonic theory of Allen and Feldman, in r²SCAN+rVV10 without spin, by our plane-wave PAW DFT code. That relaxed the cell's atoms again at its volume, to 0.003 eV/Å, and found its force constants by perturbation theory, at 500 eV and Γ. They were interpolated to 4×4×4 wavevectors, with the long-ranged forces of the Born charges. A mode's diffusivity sums its couplings to the others by the heat flux, and we gave that sum's delta function a Gaussian's standard deviation of 1.2 meV, which is four spacings of the lower half of the modes. The modes have Bose–Einstein statistics, and the structure is frozen at every temperature. Anharmonicity, the long free paths of sound waves, any electrons' heat and a film's interfaces are left out.", "known_error": "It usually reads low, and it failed its check on films. For about 55 bulk oxide glasses at room temperature, it gave a median 0.8 of the measured value, and 0.65 to 1.1 for eight in ten. About a quarter of those were measured as diffusivities, which we multiplied by our own heat capacities. For 19 oxide and nitride films the median was 0.8 too, but that range was 0.5 to 1.6, and it predicted the changes between one laboratory's films no better than assuming none. In–Zn and In–Ga–Zn oxides read 0.45 to 0.75, and no oxide of Hf or Zr could be checked. Other temperatures are nearly unchecked, and the cold values can be much lower still, as Si₃N₄'s was at 100 K.", "at_300_k_w_per_m_k": 0.812, "along_x_y_and_z_at_300_k_w_per_m_k": [0.792, 0.828, 0.816], "by_temperature_w_per_m_k": {"100 K": 0.382, "150 K": 0.542, "200 K": 0.66, "250 K": 0.747, "300 K": 0.812, "400 K": 0.897, "500 K": 0.946, "600 K": 0.977}}, "dielectric_response": {"method": "Perturbation theory in r²SCAN+rVV10 by our DFT code, on a shifted 2×2×2 mesh, with the ions' part from the harmonic modes at Γ. One soft mode can dominate that part in a cell.", "known_error": "These weren't themselves checked against measurements. In 356 oxide cells both constants were a median 2% above those of a method in VASP, whose static constant erred by about 25% against measured oxides. That one was 1.6 to 1.8 times too high for five of nine films with much La or Zr, and only 0.4 to 0.6 of the four highest measured constants, those of Nb₂O₅, SrTa₂O₆, LaLuO₃ and a bismuth borate.", "electronic_dielectric_constant": 4.84, "static_dielectric_constant": 25.3, "mean_born_charges_e": {"Nb": 6.54, "O": -2.6, "Ta": 6.46, "Ti": 5.26}}, "run_times": ["r²SCAN+rVV10 relaxation, perturbation theory with a field and Allen–Feldman sums in our DFT code (96 atoms): 643 s on 16 vCPUs (AMD EPYC)."]}